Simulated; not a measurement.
{"formula": "CsPtS2", "space_group": "Cmcm", "property": "electric field gradients and quadrupole couplings", "method": {"name": "r²SCAN+rVV10", "program": "dft", "known_error": "In our tests on 74 crystals, none a known magnet or with a U, 83 quadrupole couplings lay typically 10% from the measured ones, but small ones can be far off, and in four salts with nearly degenerate d orbitals Fe's Mössbauer splittings were mostly 1.6 to 3 times too large."}, "notes": ["The gradients are for atoms at rest. Vzz is the tensor's principal value of largest size. A coupling is the size of eQVzz/h, for the isotope's tabulated quadrupole moment Q (Stone, IAEA, INDC(NDS)-0833, 2021).", "Spin–orbit coupling is left out, which can move the gradients at and beside Pt. In our tests it moved some heavy elements' by next to nothing, and Bi's in Bi₂Se₃ by over half.", "The remaining notes are on the crystal's structure and ground state.", "r²SCAN+rVV10 can choose the wrong magnetic order, or give one to a crystal that really has none."], "caution": "The crystal's structure or ground state is in some doubt; see the notes after the results.", "structure": {"cell": {"a": 6.185, "b": 13.271, "c": 6.939}, "sites": [["Cs", "4c", 0, 0.1574, 0.25], ["Pt", "4c", 0, 0.4986, 0.25], ["S", "8f", 0, 0.3861, 0.5018]], "relaxed_in": "r²SCAN+rVV10", "starting_structure": "a calculated one from the Alexandria database"}, "values": {"sites": {"Cs": {"Vzz_1e21_V_per_m2": -5.43, "asymmetry": 0.2, "isotope": "133Cs", "quadrupole_coupling_size_MHz": 0.45, "highest_NQR_line_MHz": 0.096}, "Pt": {"Vzz_1e21_V_per_m2": null}, "S": {"Vzz_1e21_V_per_m2": 3.81, "asymmetry": 0.02, "isotope": "33S", "quadrupole_coupling_size_MHz": 6.4, "highest_NQR_line_MHz": 3.2}}}, "ground_state": {"method": "r²SCAN+rVV10", "program": "dft", "energy_above_hull_meV_per_atom": 151, "magnetic_order": "antiferromagnetic"}, "notes_on_the_results": {"notes": ["In 10²¹ V/m², Vzz comes out as +38.1 (asymmetry 0.47) at Pt. That isn't given as a value, since it's what is left of large parts that cancel, on which our codes have disagreed.", "Among the atoms of S, Vzz lies along 2 different directions.", "By Löwdin's projections, S's p orbital along the axis of Vzz holds 1.44 electrons, and the two across it 1.55 each on average. These counts move charge from anions to cations, so they compare only between sites with like neighbours, and to about 0.03 electron. In our tests an imbalance of under 0.2 electron followed the gradient poorly.", "The gradients are those of the magnetic state, whose order, uneven filling of the orbitals or slight distortion can give a site a gradient or an asymmetry that the structure's symmetry forbids. Where it makes a site's atoms differ, the largest is given. Vzz runs from −3.30 to +3.81 at S. An NQR line leaves out the hyperfine field of that order, which would split it.", "The remaining notes are on the crystal's structure and ground state.", "In its magnetic order, a distortion strains the crystal by up to 0.3% and shifts atoms by up to 0.03 Å, which is averaged out in the structure that is given.", "In r²SCAN+rVV10, a gap as narrow as this crystal's is often half the real one, or less."]}, "run_times": {"this_property": ["r²SCAN+rVV10 single point with electric field gradients (16 atoms, 192 k-points, spin-polarised): 34 s on 16 vCPUs (AMD EPYC).", "r²SCAN+rVV10 single point (16 atoms, 192 k-points, spin-polarised): 39 s on 16 vCPUs (AMD EPYC).", "Together these used 19 vCPU-minutes."]}}